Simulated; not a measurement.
{"formula": "LaZnNiFeO6", "space_group": "Cm", "property": "magnetic ground state among collinear orders", "method": {"name": "r²SCAN+U (U = 2.4 eV on Ni and 2.5 eV on Fe)", "program": "dft", "known_error": "On oxides and halides with a U in our tests, it told rightly whether a magnet has a net moment or is an antiferromagnet in 158 of 184, missed measured ordered moments by 0.3 μB on average, and gave an order to 10 of 11 that really have none. Its competing phases and elements may have used any of our builds. Put on one zero, their energies agreed within 0.13 meV per atom in nine of ten, but about one magnetic run in fifty ended in another state."}, "notes": ["The moments are spins alone, and a site's is that within a sphere whose radius is about 0.4 of its atom's shortest bond.", "A label such as O1 counts that element's sites, in the structure's order.", "The polarisation is averaged over about 0.1 eV."], "caution": "Some of these results are doubtful; see the notes after them.", "structure": {"cell": {"a": 9.097, "b": 5.451, "c": 5.232, "beta": 124.93}, "sites": [["La", "2a", 0, 0, 0], ["Zn", "2a", 0.4987, 0, 0.4589], ["Ni", "2a", 0.2511, 0, 0.7406], ["Fe", "2a", 0.7483, 0, 0.2402], ["O", "2a", 0.507, 0, 0.8578], ["O", "2a", 0.991, 0, 0.5533], ["O", "4b", 0.1905, 0.2768, 0.4499], ["O", "4b", 0.3034, 0.2325, 0.0764]], "relaxed_in": "r²SCAN+U (U = 2.4 eV on Ni and 2.5 eV on Fe)", "starting_structure": "a calculated one from the Alexandria database"}, "values": {"magnetic_order": "ferromagnetic", "kind_of_order_is_decided_in_this_method": true, "net_moment_μB_per_formula_unit": 5.0, "magnetisation_T": 0.55, "site_moments_μB": {"Ni": 1.44, "Fe": 3.14, "O1": 0.03}, "spin_polarisation_at_fermi_level_percent": 100, "whole_band_gap_of_the_insulating_spin_eV": 1.95, "list_of_orders": [{"order": "parallel spins", "energy_meV_per_magnetic_atom": 0}, {"order": "spins opposed in none of the Fe–Ni pairs at 3.71 Å, none at 3.75 Å, half at 3.77 Å and all of the Ni–Ni pairs at 5.23 Å", "energy_meV_per_magnetic_atom": 41}, {"order": "spins opposed in all of the Fe–Ni pairs at 3.71 Å, none at 3.75 Å, all at 3.77 Å and all of the Ni–Ni pairs at 5.23 Å", "energy_meV_per_magnetic_atom": 45}, {"order": "Fe opposed to Ni (spins opposed in all of the Fe–Ni pairs at 3.71 Å, all at 3.75 Å, all at 3.77 Å and none of the Ni–Ni pairs at 5.23 Å)", "energy_meV_per_magnetic_atom": 201}]}, "ground_state": {"method": "r²SCAN+U", "program": "dft", "energy_above_hull_meV_per_atom": 132}, "notes_on_the_results": {"notes": ["By their coarse meshes of k-points, the list's energies can be several meV off.", "The crystal's relaxation began in space group Pc with 20 atoms in the primitive cell, and ended within 0.03 Å of the higher symmetry of space group Cm.", "The pairs that O bridges at over 140° are Fe–O–Ni at 3.75 to 3.79 Å (152 to 157°).", "This is the lowest state found from 18 collinear starts. The list's distances and energies, per Ni or Fe atom, are from rougher runs with fewer k-points, on the structure relaxed from parallel spins. An order that turns over less often, as with two layers up and two down, or unevenly, as with one spin in four, lies closer to parallel spins, at +41 meV per Ni or Fe atom in the rougher runs, but isn't counted as the best other state. The list leaves out further states, from +46 up.", "The electrons with a U may settle in several states, and this is the lowest that a search found in this cell.", "It is a half-metal, with its gap in the minority spin.", "The crystal comes out as a metal with its U, which suits insulators: a U favours moments, and an order of charges or orbitals that would open a gap can be missed."]}}